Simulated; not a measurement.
{"material": "amorphous SiO₂/largely crystalline HfO₂ with an oxide layer of 50% Sr and 50% Zr", "family": "dipole layers between amorphous silica and largely crystalline hafnia", "design": {"dopant": "Zr", "codopant": "Sr", "share": 50}, "added_cations_1e14_per_cm2": {"Sr": 3.63, "Zr": 3.63}, "method": "Learned potentials made this structure. NEP89 quenched the two films, and PET-MAD relaxed them, and then, with every mass set to 25 u, melted the middle of the stack at 5000 K, held it at 3200 K for 4.5 ps, cooled it to 1400 K in 9 ps and then to 100 K, and relaxed it. r²SCAN at 500 eV (PAW, Γ point, dipole correction) then relaxed it for up to 12 steps, towards 0.12 eV/Å. Atoms tagged 0 stayed where the potentials put them, and those tagged 2 moved as one body. The undoped stacks' and crystalline oxides' values were calculated beforehand in the DFT code, with the same PAW files. A threshold shift is the vacuum step of a blank, which is the same stack with a layer of HfO₂, less this stack's.", "check_against_measurements": "This method missed its check: for six elements, differences between mean shifts were 0.32 V off, where 0.25 was allowed and predicting no change gives 0.44. That supports a large change's direction, and not its size. The other quantities are unchecked. Measured with Sr alone, in other stacks: the most negative of five caps of unknown dose (Kirsch et al., Applied Physics Letters, 2008), whose shifts were 0.25 to 0.6 V in size (Sivasubramani et al., VLSI Symposium 2007). No measured shift was compared for Zr.", "limits": "There is no silicon channel, gate metal or fixed charge, and the layer was put at the interface by hand. The potentials have no explicit long-range electrostatics. PET-MAD's energies favour large dipoles more than r²SCAN's do, so it probably exaggerates differences between layers. The slab's free faces can set its gap. The melt's height is fixed by an assumed volume for each oxide, which the added thickness mostly repeats.", "note": "This is one small glass. Its step scatters from glass to glass by 0.6 to 1.2 V, depending on the layer, so only the mean of many is a prediction. A state's shares are as the DFT code divides it among the atoms, and another division would give other shares.", "zero_of_the_shifts": "The blank only adds HfO₂ to HfO₂, which should shift nothing, yet its vacuum step lies 0.26 ± 0.05 V from that of the stack with no layer, for an unknown cause. So the zero of these shifts is unsure by about that much, and those from the blank were mostly more negative than the measured ones.", "threshold_shift_of_all_cells_V": {"mean": -0.602, "standard_error": 0.078, "cells": 128, "mean_from_the_stack_with_no_layer": -0.338}, "r2SCAN": {"vacuum_step_hafnia_less_silica_eV": -1.962, "slab_gap_eV": 3.759, "highest_filled_state_shares": {"Si": 0.04, "O": 0.95, "Hf": 0.0, "Sr": 0.02, "Zr": 0.0}, "lowest_empty_state_shares": {"Si": 0.0, "O": 0.39, "Hf": 0.55, "Sr": 0.01, "Zr": 0.04}, "threshold_shift_V": 0.453, "largest_force_left_eV_per_angstrom": 0.081, "dopants": {"Sr": {"effective_coordination_number": 5.54, "oxygen_bond_angstrom": 2.558, "share_of_its_oxygens_on_Si": 0.48, "share_of_its_oxygens_on_Hf": 0.64}, "Zr": {"effective_coordination_number": 5.22, "oxygen_bond_angstrom": 2.069, "share_of_its_oxygens_on_Si": 0.52, "share_of_its_oxygens_on_Hf": 0.62}}, "Si_O_Si_bridges": 39, "oxygens_on_one_Si": 19, "O_O_bonds": 0}, "structure_from_the_learned_potentials": {"cell_angstrom": [10.5, 10.5, 29.0], "elements": "Si O O O O O O Si O Si O O Si O Si Si O O O O O O O Si O Si Si Si O Si O O Si O Si O O O Si Si O O O O O O Si Si O O O O O O Si Si O O O O O Si Si O O O O Si O Si O Si O Hf Hf O Hf Hf Hf O O Hf Hf O O Hf Hf O Hf O O O O O O O Hf O Hf Hf O O O Hf O O O O O O Hf O O Hf O O O Hf O O O Hf O O O Hf O Hf O O O O O O O Hf Hf O Hf Hf O O O O O O O O Sr O O O Zr Zr O Sr O O O Zr Sr O Zr Sr", "tags": "00010101010100010110011010101001110000010110100111100011001011001011111012222121222122121121212221111221221122111111122222211221112121211221211111111111111111111111", "positions_angstrom": [[4.192, 7.309, 6.272], [10.113, 2.678, 6.948], [5.676, 0.878, 5.15], [4.541, 2.46, 13.021], [7.445, 2.252, 6.655], [9.723, 6.417, 13.384], [2.158, 2.069, 6.426], [4.689, 6.328, 11.692], [2.629, 6.923, 6.044], [1.21, 9.056, 14.591], [1.363, 6.406, 8.372], [10.222, 8.071, 9.63], [7.486, 5.762, 8.606], [6.693, 7.176, 8.493], [5.198, 10.013, 5.969], [9.066, 9.057, 10.146], [8.448, 8.192, 6.405], [7.753, 5.035, 10.019], [0.14, 3.979, 13.182], [10.499, 6.681, 6.004], [5.989, 3.708, 5.282], [3.62, 2.98, 10.467], [2.391, 1.854, 17.043], [3.377, 1.341, 7.222], [3.77, 7.466, 12.421], [1.363, 6.176, 6.744], [2.169, 7.486, 12.28], [5.959, 2.256, 6.032], [6.976, 0.494, 10.829], [1.162, 3.162, 7.108], [6.44, 9.789, 6.99], [8.581, 2.597, 11.229], [0.748, 6.834, 9.827], [1.942, 7.523, 10.688], [8.837, 1.728, 7.252], [5.156, 6.067, 5.912], [8.263, 9.516, 8.808], [6.666, 4.734, 7.652], [5.213, 7.354, 9.11], [0.242, 5.435, 12.532], [4.788, 8.552, 5.365], [4.849, 10.315, 12.706], [1.709, 6.068, 12.912], [4.737, 2.256, 7.132], [9.49, 0.047, 10.795], [1.644, 3.34, 8.663], [6.424, 5.077, 6.058], [8.352, 1.196, 10.368], [1.768, 9.749, 17.538], [1.498, 0.165, 14.828], [1.338, 8.693, 13.017], [8.926, 6.031, 7.922], [8.643, 1.626, 8.86], [3.774, 10.405, 6.638], [5.042, 1.037, 13.723], [7.605, 3.959, 11.251], [4.245, 7.67, 7.869], [7.83, 5.786, 5.557], [5.277, 8.657, 10.075], [1.404, 4.589, 6.421], [8.815, 0.623, 15.918], [3.7, 2.09, 18.262], [8.938, 6.659, 6.412], [8.978, 0.225, 6.64], [4.097, 1.015, 15.051], [2.813, 1.052, 8.719], [0.124, 5.699, 10.875], [2.31, 2.261, 9.738], [1.365, 1.774, 10.882], [4.631, 3.359, 11.638], [6.126, 3.321, 11.067], [8.029, 9.513, 7.198], [0.447, 6.674, 16.596], [9.605, 1.624, 23.424], [4.358, 9.457, 22.323], [0.859, 8.018, 23.847], [6.106, 1.622, 23.424], [0.325, 0.443, 16.548], [9.605, 6.873, 23.423], [4.578, 9.336, 20.159], [2.607, 8.34, 22.03], [7.855, 9.46, 22.326], [2.607, 6.87, 23.42], [4.532, 4.733, 20.054], [0.853, 5.577, 23.789], [0.856, 4.206, 22.321], [9.524, 10.478, 19.772], [7.851, 5.58, 23.796], [2.717, 9.084, 19.253], [0.877, 9.582, 20.169], [7.857, 2.772, 23.85], [6.113, 6.973, 12.043], [6.107, 3.092, 22.034], [2.446, 8.331, 15.361], [7.858, 8.021, 23.85], [4.356, 8.018, 23.849], [7.855, 4.21, 22.324], [7.611, 8.127, 16.498], [5.729, 6.988, 16.167], [6.035, 0.36, 19.496], [10.281, 1.481, 18.475], [2.606, 3.09, 22.029], [4.354, 2.769, 23.848], [7.146, 9.93, 15.406], [7.852, 0.33, 23.799], [9.594, 0.37, 21.839], [9.659, 9.658, 17.934], [7.339, 8.854, 13.703], [0.859, 2.768, 23.848], [2.602, 0.366, 21.838], [2.644, 5.078, 19.67], [2.303, 7.045, 19.139], [2.608, 2.856, 19.252], [0.952, 3.153, 17.92], [6.713, 0.338, 17.511], [7.923, 1.398, 19.513], [3.839, 8.253, 17.616], [0.857, 9.456, 22.322], [9.605, 8.344, 22.035], [6.102, 0.369, 21.838], [0.853, 0.327, 23.791], [4.356, 4.207, 22.321], [2.603, 5.616, 21.837], [7.744, 9.468, 20.175], [7.82, 4.769, 12.606], [6.107, 6.87, 23.423], [6.1, 5.619, 21.837], [5.979, 4.022, 18.625], [5.187, 2.163, 19.422], [0.767, 4.405, 20.132], [4.357, 0.327, 23.794], [7.278, 3.374, 17.186], [6.107, 8.343, 22.035], [5.287, 9.029, 15.676], [9.594, 5.62, 21.838], [8.214, 1.74, 17.545], [9.465, 7.882, 17.135], [9.606, 3.094, 22.035], [2.606, 1.62, 23.421], [2.436, 6.826, 16.913], [4.356, 5.576, 23.793], [5.995, 5.92, 17.856], [7.631, 4.47, 20.033], [4.026, 0.409, 18.243], [9.754, 4.283, 17.903], [10.311, 8.988, 15.418], [4.523, 3.234, 17.376], [4.354, 4.854, 12.282], [3.519, 3.58, 15.234], [6.958, 6.142, 14.858], [0.081, 2.5, 16.144], [2.179, 4.863, 17.643], [7.787, 6.863, 13.148], [3.536, 10.004, 16.298], [6.55, 1.034, 14.315], [9.155, 4.417, 15.225], [8.151, 8.316, 11.249], [4.653, 6.152, 10.063], [8.938, 6.996, 18.886], [6.237, 9.318, 11.649], [6.425, 7.225, 19.861], [3.961, 6.046, 15.828], [9.408, 5.233, 19.584], [0.16, 1.621, 12.691]]}, "structure_after_r2SCAN": {"cell_angstrom": [10.5, 10.5, 29.0], "elements": "Si O O O O O O Si O Si O O Si O Si Si O O O O O O O Si O Si Si Si O Si O O Si O Si O O O Si Si O O O O O O Si Si O O O O O O Si Si O O O O O Si Si O O O O Si O Si O Si O Hf Hf O Hf Hf Hf O O Hf Hf O O Hf Hf O Hf O O O O O O O Hf O Hf Hf O O O Hf O O O O O O Hf O O Hf O O O Hf O O O Hf O O O Hf O Hf O O O O O O O Hf Hf O Hf Hf O O O O O O O O Sr O O O Zr Zr O Sr O O O Zr Sr O Zr Sr", "tags": "00010101010100010110011010101001110000010110100111100011001011001011111012222121222122121121212221111221221122111111122222211221112121211221211111111111111111111111", "positions_angstrom": [[4.192, 7.309, 6.272], [10.113, 2.678, 6.948], [5.676, 0.878, 5.15], [4.519, 2.509, 12.804], [7.445, 2.252, 6.655], [9.824, 6.506, 13.318], [2.158, 2.069, 6.426], [4.748, 6.365, 11.652], [2.629, 6.923, 6.044], [1.293, 9.2, 14.321], [1.363, 6.406, 8.372], [10.33, 8.17, 9.629], [7.486, 5.762, 8.606], [6.693, 7.176, 8.493], [5.198, 10.013, 5.969], [9.125, 9.103, 10.114], [8.448, 8.192, 6.405], [7.825, 5.086, 10.024], [0.284, 4.078, 13.111], [10.499, 6.681, 6.004], [5.989, 3.708, 5.282], [3.71, 3.101, 10.275], [2.465, 2.001, 16.739], [3.377, 1.341, 7.222], [3.882, 7.548, 12.374], [1.363, 6.176, 6.744], [2.288, 7.579, 12.164], [5.959, 2.256, 6.032], [6.994, 0.542, 10.824], [1.162, 3.162, 7.108], [6.44, 9.789, 6.99], [8.634, 2.633, 11.216], [0.823, 6.906, 9.799], [2.102, 7.528, 10.576], [8.837, 1.728, 7.252], [5.156, 6.067, 5.912], [8.263, 9.516, 8.808], [6.666, 4.734, 7.652], [5.213, 7.354, 9.11], [0.364, 5.538, 12.486], [4.788, 8.552, 5.365], [4.812, 10.361, 12.603], [1.816, 6.197, 12.871], [4.737, 2.256, 7.132], [9.52, 0.089, 10.784], [1.644, 3.34, 8.663], [6.424, 5.077, 6.058], [8.373, 1.228, 10.372], [1.873, 9.89, 17.25], [1.639, 0.294, 14.575], [1.404, 8.82, 12.757], [8.926, 6.031, 7.922], [8.643, 1.626, 8.86], [3.774, 10.405, 6.638], [5.085, 1.147, 13.52], [7.681, 4.006, 11.241], [4.245, 7.67, 7.869], [7.83, 5.786, 5.557], [5.271, 8.667, 10.052], [1.404, 4.589, 6.421], [8.917, 0.802, 15.615], [3.805, 2.262, 17.915], [8.938, 6.659, 6.412], [8.978, 0.225, 6.64], [4.223, 1.228, 14.89], [2.813, 1.052, 8.719], [0.201, 5.792, 10.851], [2.371, 2.297, 9.714], [1.53, 1.838, 10.946], [4.675, 3.449, 11.482], [6.198, 3.406, 11.01], [8.029, 9.513, 7.198], [0.531, 6.858, 16.349], [9.723, 1.831, 23.06], [4.476, 9.664, 21.959], [0.977, 8.225, 23.484], [6.224, 1.829, 23.061], [0.437, 0.601, 16.272], [9.723, 7.08, 23.059], [4.701, 9.524, 19.813], [2.725, 8.548, 21.667], [7.973, 9.667, 21.962], [2.725, 7.077, 23.056], [4.634, 4.901, 19.725], [0.971, 5.784, 23.426], [0.974, 4.414, 21.958], [9.642, 10.651, 19.427], [7.969, 5.787, 23.432], [2.827, 9.23, 18.94], [0.984, 9.752, 19.835], [7.975, 2.979, 23.486], [6.194, 6.966, 11.952], [6.225, 3.3, 21.671], [2.524, 8.466, 15.074], [7.976, 8.228, 23.487], [4.474, 8.225, 23.485], [7.973, 4.417, 21.96], [7.637, 8.345, 16.298], [5.786, 7.192, 15.889], [6.141, 0.56, 19.155], [10.408, 1.634, 18.18], [2.724, 3.297, 21.665], [4.472, 2.976, 23.485], [7.218, 10.132, 15.181], [7.97, 0.538, 23.435], [9.712, 0.578, 21.475], [9.772, 9.808, 17.611], [7.362, 8.947, 13.529], [0.977, 2.976, 23.484], [2.72, 0.573, 21.474], [2.752, 5.238, 19.323], [2.398, 7.196, 18.818], [2.72, 3.034, 18.914], [1.056, 3.316, 17.599], [6.828, 0.562, 17.179], [8.033, 1.601, 19.181], [3.946, 8.402, 17.318], [0.975, 9.664, 21.958], [9.723, 8.552, 21.671], [6.22, 0.577, 21.475], [0.971, 0.535, 23.428], [4.474, 4.415, 21.958], [2.721, 5.823, 21.473], [7.854, 9.661, 19.819], [7.932, 4.796, 12.601], [6.225, 7.077, 23.06], [6.218, 5.826, 21.473], [6.065, 4.208, 18.28], [5.287, 2.35, 19.079], [0.874, 4.579, 19.78], [4.475, 0.534, 23.43], [7.353, 3.552, 16.837], [6.225, 8.55, 21.671], [5.352, 9.233, 15.398], [9.712, 5.827, 21.474], [8.347, 1.962, 17.233], [9.527, 8.047, 16.809], [9.724, 3.301, 21.671], [2.724, 1.828, 23.058], [2.52, 6.988, 16.608], [4.474, 5.783, 23.429], [6.052, 6.102, 17.559], [7.731, 4.658, 19.677], [4.143, 0.591, 17.906], [9.797, 4.371, 17.593], [10.376, 9.155, 15.105], [4.606, 3.42, 17.033], [4.384, 4.897, 12.242], [3.56, 3.807, 14.885], [7.083, 6.304, 14.696], [0.165, 2.635, 15.844], [2.258, 5.024, 17.295], [7.913, 6.984, 12.969], [3.614, 10.168, 16.001], [6.63, 1.17, 13.998], [9.084, 4.511, 14.966], [8.211, 8.33, 11.189], [4.671, 6.136, 10.038], [9.027, 7.163, 18.558], [6.232, 9.367, 11.602], [6.567, 7.442, 19.495], [4.05, 6.226, 15.521], [9.514, 5.402, 19.234], [0.193, 1.723, 12.664]]}, "run_times": ["melt and quench of 2 cells with the learned potential PET-MAD, 64 runs (164 atoms): 3,184 to 4,962 s each on 4 vCPUs (AMD EPYC, Intel Xeon).", "r²SCAN relaxation, 128 runs (164 atoms): 120 to 1,260 s each on 16 vCPUs (AMD EPYC, Intel Xeon).", "HSE06 single point, 4 runs (164 atoms): 461 to 1,024 s each on 16 vCPUs (AMD EPYC, Intel Xeon)."]}